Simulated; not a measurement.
{"formula": "MgZnBr4", "space_group": "C2/m", "property": "band gap", "method": {"name": "HSE06, without phonons or spin–orbit coupling, but for the values that name the coupling", "program": "dft"}, "notes": ["HSE06's band edges were sought on its k-mesh, at points where the ground state's bands lie at or near their edges, and where its own levels pointed to a narrower gap. So a place that symmetry doesn't fix is usually taken from those bands, and is only rough.", "The change that spin–orbit coupling makes to the gap is from HSE06 made self-consistent with it.", "Coordinates of k are in the reciprocal axes of the conventional cell."], "values": {"band_gap_eV": 4.64, "gap_type": "indirect", "valence_top_at": "near k = (0.83, 0, −0.33)", "conduction_bottom_at": "Γ", "least_direct_gap_eV": 4.67, "least_direct_gap_at": "Γ", "band_gap_with_spin_orbit_eV": 4.51, "gap_type_with_spin_orbit": "direct", "valence_top_with_spin_orbit_at": "Γ", "least_direct_gap_with_spin_orbit_eV": 4.51}, "structure": {"cell": {"a": 14.089, "b": 3.776, "c": 6.543, "beta": 117.65}, "sites": [["Mg", "2a", 0, 0, 0], ["Zn", "2d", 0, 0.5, 0.5], ["Br", "4i", 0.1189, 0, 0.4571], ["Br", "4i", 0.3803, 0, 0.0516]], "relaxed_in": "r²SCAN+rVV10", "starting_structure": "a calculated one from the Alexandria database"}, "ground_state": {"method": "r²SCAN+rVV10", "program": "dft", "energy_above_hull_meV_per_atom": 25, "band_gap_eV": 3.92, "magnetic_order": "none"}, "notes_on_the_results": {"on_the_method": {"known_error": "In our tests on ten ionic halides to which it gave 4 to 6 eV, HSE06 was 1.1 to 2.6 eV narrower than the measured band gap."}}, "run_times": {"this_property": ["HSE06 single point with band energies (6 atoms, 36 k-points, bands at 6 k-points): 18 s on 16 vCPUs (Intel Xeon).", "r²SCAN+SOC single point with band energies (6 atoms, 48 k-points, with a search for the band edges over many further k-points): 4 s on 16 vCPUs (AMD EPYC).", "HSE06+SOC single point with band energies (6 atoms, 36 k-points, bands at 2 k-points): 40 s on 16 vCPUs (Intel Xeon).", "r²SCAN single point, 2 runs (6 atoms): 9 s (60 k-points) and 11 s (240 k-points) on 4 vCPUs (Intel Xeon).", "r²SCAN single point with band energies, 2 runs (6 atoms, 60 k-points): 11 s (bands at 113 k-points) and 11 s (bands at 34 k-points) on 4 vCPUs (Intel Xeon).", "Together these used 19 vCPU-minutes."]}}